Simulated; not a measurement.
{"material": "amorphous SiO₂/largely crystalline HfO₂ with an oxide layer of Pm", "family": "dipole layers between amorphous silica and largely crystalline hafnia", "design": {"dopant": "Pm", "codopant": null, "share": 50}, "added_cations_1e14_per_cm2": {"Pm": 7.26}, "method": "Learned potentials made this structure. NEP89 quenched the two films, and PET-MAD relaxed them, and then, with every mass set to 25 u, melted the middle of the stack at 5000 K, held it at 3200 K for 4.5 ps, cooled it to 1400 K in 9 ps and then to 100 K, and relaxed it. r²SCAN in our DFT code at 500 eV (PAW, Γ point, dipole correction) then relaxed it for up to 12 steps, towards 0.12 eV/Å. Atoms tagged 0 stayed where the potentials put them, and those tagged 2 moved as one body. The undoped stacks' and crystalline oxides' values were calculated beforehand in our DFT code, with the same PAW files. A threshold shift is the vacuum step of a blank, which is the same stack with a layer of HfO₂, less this stack's. The learned potential is poor for open 4f shells, so it melted La in place of Pm, and only the DFT relaxation tells the two apart. There Pm is trivalent, with its 4f electrons held in the core, so their levels are left out of the gap.", "check_against_measurements": "This method missed its check: for six elements, differences between mean shifts were 0.32 V off, where 0.25 was allowed and predicting no change gives 0.44. That supports a large change's direction, and not its size. The other quantities are unchecked. No measured shift was compared for Pm.", "limits": "There is no silicon channel, gate metal or fixed charge, and the layer was put at the interface by hand. The potentials have no explicit long-range electrostatics. PET-MAD's energies favour large dipoles more than r²SCAN's do, so it probably exaggerates differences between layers. The slab's free faces can set its gap. The melt's height is fixed by an assumed volume for each oxide, which the added thickness mostly repeats.", "note": "This is one small glass. Its step scatters from glass to glass by 0.6 to 1.2 V, depending on the layer, so only the mean of many is a prediction. A state's shares are as our DFT code divides it among the atoms, and another division would give other shares.", "caution": "Some of these results are doubtful; see the notes after them.", "zero_of_the_shifts": "The blank only adds HfO₂ to HfO₂, which should shift nothing, yet its vacuum step lies 0.26 ± 0.05 V from that of the stack with no layer, for an unknown cause. So the zero of these shifts is unsure by about that much, and those from the blank were mostly more negative than the measured ones.", "threshold_shift_of_all_cells_V": {"mean": -0.532, "standard_error": 0.08, "cells": 127, "mean_from_the_stack_with_no_layer": -0.267}, "r2SCAN": {"vacuum_step_hafnia_less_silica_eV": -0.585, "slab_gap_eV": 3.968, "highest_filled_state_shares": {"O": 0.94, "Si": 0.0, "Hf": 0.06, "Pm": 0.0}, "lowest_empty_state_shares": {"O": 0.58, "Si": 0.05, "Hf": 0.09, "Pm": 0.28}, "threshold_shift_V": -0.94, "largest_force_left_eV_per_angstrom": 0.057, "dopants": {"Pm": {"effective_coordination_number": 5.22, "oxygen_bond_angstrom": 2.348, "share_of_its_oxygens_on_Si": 0.47, "share_of_its_oxygens_on_Hf": 0.66}}, "Si_O_Si_bridges": 41, "oxygens_on_one_Si": 15, "O_O_bonds": 0}, "structure_from_the_learned_potentials": {"cell_angstrom": [10.5, 10.5, 29.0], "elements": "O Si Si O O O Si O O O O Si O Si Si O Si Si O O O Si Si O O O O O O O O O Si O O O Si Si O O O Si O O O O Si O Si O Si O O O O Si O O Si Si O O Si Si O O Si O Si O O O Hf O O Hf O O Hf O O O Hf Hf Hf O O Hf O O Hf O O Hf O O O Hf O O O O O O Hf Hf O O O O O O O O O O O Hf Hf O O O O O O Hf Hf O O Hf O O Hf Hf Hf O O O O Hf O Hf Hf Hf O O O O Pm Pm Pm O O Pm O O O Pm Pm Pm O O O Pm", "tags": "11011110011110101111101110110111100101000000001100000110011111001001000012212211222112212211122211111112211121121222122111212212221122222111122111111111111111111111", "positions_angstrom": [[1.552, 2.62, 9.388], [1.769, 7.951, 9.163], [0.545, 3.571, 8.639], [2.07, 1.412, 11.73], [0.005, 4.675, 9.67], [0.56, 0.359, 9.806], [8.883, 3.308, 16.247], [4.433, 6.752, 5.052], [5.133, 9.379, 5.548], [8.802, 9.768, 10.613], [4.879, 5.504, 9.308], [10.115, 6.14, 10.182], [10.021, 5.931, 11.753], [8.955, 9.348, 6.689], [7.427, 8.271, 14.398], [5.259, 4.156, 5.108], [0.335, 5.478, 13.116], [8.892, 9.822, 12.274], [7.371, 2.593, 16.402], [7.004, 9.623, 15.099], [8.591, 7.615, 15.389], [8.358, 6.497, 7.942], [4.186, 8.633, 11.08], [6.44, 4.25, 13.838], [7.221, 2.899, 11.804], [4.256, 7.725, 7.489], [8.654, 6.482, 9.544], [1.555, 6.429, 13.596], [6.817, 6.023, 7.866], [6.291, 7.104, 14.202], [4.796, 7.222, 11.636], [8.214, 0.693, 12.884], [4.942, 0.409, 9.258], [9.848, 2.943, 7.665], [9.446, 10.3, 7.903], [3.787, 9.372, 12.471], [4.066, 5.213, 5.486], [7.23, 2.439, 10.261], [5.896, 3.523, 7.518], [5.955, 1.586, 5.593], [10.474, 4.151, 5.375], [6.244, 3.152, 5.972], [1.408, 8.662, 7.726], [2.59, 8.597, 5.485], [10.284, 9.016, 5.763], [8.441, 7.936, 7.262], [9.306, 6.139, 15.515], [2.788, 8.665, 10.179], [6.064, 0.06, 6.206], [7.864, 3.404, 5.786], [1.165, 8.214, 6.192], [2.559, 4.74, 5.038], [1.379, 4.453, 7.542], [8.56, 1.655, 9.717], [3.361, 0.807, 9.44], [1.242, 4.994, 5.99], [0.971, 6.608, 6.021], [2.457, 6.494, 8.963], [1.912, 1.232, 10.147], [9.459, 0.264, 9.486], [5.875, 1.583, 9.933], [7.078, 4.005, 9.678], [9.262, 3.897, 6.45], [3.867, 6.323, 8.279], [5.191, 9.555, 10.152], [5.434, 0.229, 7.706], [4.122, 8.143, 5.891], [0.405, 7.509, 9.881], [6.134, 4.733, 8.58], [9.126, 5.378, 7.092], [7.634, 10.082, 6.049], [3.843, 5.244, 7.085], [5.579, 10.495, 16.268], [5.536, 7.86, 22.145], [5.535, 0.083, 21.951], [0.124, 2.288, 18.574], [9.036, 7.859, 22.143], [7.288, 5.373, 23.906], [2.171, 5.08, 19.819], [5.75, 5.992, 18.105], [9.038, 0.083, 21.952], [0.285, 2.933, 23.956], [9.036, 4.08, 23.533], [7.272, 2.349, 18.592], [9.07, 10.332, 19.941], [3.785, 5.374, 23.906], [9.034, 2.609, 22.143], [5.613, 4.936, 19.843], [3.785, 8.182, 23.958], [7.285, 2.932, 23.962], [7.246, 2.303, 13.743], [10.497, 1.324, 20.329], [0.781, 6.667, 20.055], [9.037, 9.33, 23.535], [0.286, 8.182, 23.958], [0.286, 0.124, 23.909], [7.255, 3.891, 19.97], [3.661, 2.501, 18.571], [9.038, 0.898, 18.228], [7.308, 1.236, 20.339], [8.949, 2.85, 14.589], [8.919, 3.49, 18.06], [4.078, 1.358, 16.905], [0.285, 5.374, 23.906], [2.036, 4.08, 23.533], [2.376, 0.218, 16.462], [0.553, 10.333, 15.766], [2.314, 1.671, 14.865], [7.286, 0.122, 23.908], [5.644, 8.832, 17.383], [6.143, 0.721, 18.116], [9.037, 5.333, 21.949], [8.38, 4.959, 16.149], [2.037, 0.082, 21.951], [5.536, 5.334, 21.95], [5.536, 2.609, 22.146], [8.571, 7.292, 18.052], [5.536, 4.08, 23.533], [7.285, 6.745, 22.433], [3.934, 9.222, 19.888], [0.02, 2.959, 16.422], [1.866, 1.428, 18.088], [2.036, 2.608, 22.144], [7.264, 9.22, 19.82], [3.786, 2.933, 23.959], [3.785, 1.493, 22.434], [6.756, 7.693, 18.566], [7.286, 8.182, 23.96], [2.035, 5.334, 21.95], [2.036, 9.33, 23.534], [8.023, 8.504, 12.862], [3.436, 6.694, 20.138], [0.285, 6.744, 22.432], [5.537, 9.33, 23.535], [0.284, 1.494, 22.433], [2.035, 7.86, 22.142], [3.786, 0.124, 23.91], [2.566, 4.182, 17.934], [2.092, 8.918, 17.743], [2.149, 8.43, 19.725], [5.475, 3.404, 18.209], [7.285, 1.494, 22.435], [3.785, 6.745, 22.432], [5.496, 10.382, 19.881], [0.497, 3.926, 19.687], [3.823, 3.982, 20.176], [3.837, 5.512, 15.235], [10.391, 9.874, 12.794], [3.649, 7.491, 14.046], [10.293, 8.653, 17.125], [3.786, 0.989, 13.278], [9.433, 5.684, 13.981], [0.116, 9.156, 19.525], [5.784, 4.738, 16.113], [0.2, 6.286, 16.298], [7.034, 6.53, 20.3], [4.118, 1.392, 20.168], [1.85, 4.396, 15.607], [6.842, 5.75, 12.307], [0.236, 1.406, 13.81], [3.827, 9.749, 15.308], [0.817, 3.962, 13.381], [5.676, 1.386, 14.508], [9.126, 5.419, 19.506]]}, "structure_after_r2SCAN": {"cell_angstrom": [10.5, 10.5, 29.0], "elements": "O Si Si O O O Si O O O O Si O Si Si O Si Si O O O Si Si O O O O O O O O O Si O O O Si Si O O O Si O O O O Si O Si O Si O O O O Si O O Si Si O O Si Si O O Si O Si O O O Hf O O Hf O O Hf O O O Hf Hf Hf O O Hf O O Hf O O Hf O O O Hf O O O O O O Hf Hf O O O O O O O O O O O Hf Hf O O O O O O Hf Hf O O Hf O O Hf Hf Hf O O O O Hf O Hf Hf Hf O O O O Pm Pm Pm O O Pm O O O Pm Pm Pm O O O Pm", "tags": "11011110011110101111101110110111100101000000001100000110011111001001000012212211222112212211122211111112211121121222122111212212221122222111122111111111111111111111", "positions_angstrom": [[1.573, 2.634, 9.352], [1.75, 7.965, 9.158], [0.545, 3.571, 8.639], [2.217, 1.446, 11.608], [-0.024, 4.666, 9.659], [0.536, 0.397, 9.793], [8.573, 3.66, 16.115], [4.433, 6.752, 5.052], [5.133, 9.379, 5.548], [8.754, 9.892, 10.691], [4.88, 5.505, 9.307], [10.106, 6.148, 10.136], [10.206, 6.041, 11.696], [8.955, 9.348, 6.689], [7.192, 8.46, 14.394], [5.259, 4.156, 5.108], [0.265, 5.663, 13.145], [8.753, 10.036, 12.357], [7.041, 2.971, 16.247], [6.595, 9.664, 15.233], [8.454, 7.918, 15.325], [8.358, 6.497, 7.942], [4.092, 8.687, 11.112], [6.032, 4.395, 13.731], [7.047, 2.916, 11.775], [4.256, 7.725, 7.489], [8.62, 6.461, 9.551], [1.457, 6.61, 13.723], [6.817, 6.023, 7.866], [6.109, 7.231, 14.213], [4.685, 7.246, 11.615], [8.016, 0.853, 13.019], [4.904, 0.412, 9.236], [9.848, 2.943, 7.665], [9.446, 10.3, 7.903], [3.731, 9.383, 12.524], [4.066, 5.213, 5.486], [7.168, 2.456, 10.246], [5.896, 3.523, 7.518], [5.955, 1.586, 5.593], [10.474, 4.151, 5.375], [6.244, 3.152, 5.972], [1.408, 8.662, 7.726], [2.59, 8.597, 5.485], [10.284, 9.016, 5.763], [8.441, 7.936, 7.262], [9.108, 6.425, 15.391], [2.689, 8.703, 10.232], [6.064, 0.06, 6.206], [7.864, 3.404, 5.786], [1.165, 8.214, 6.192], [2.559, 4.74, 5.038], [1.379, 4.453, 7.542], [8.527, 1.702, 9.71], [3.313, 0.764, 9.271], [1.242, 4.994, 5.99], [0.971, 6.608, 6.021], [2.477, 6.519, 8.994], [1.933, 1.23, 10.066], [9.432, 0.304, 9.499], [5.833, 1.594, 9.877], [7.093, 4.009, 9.645], [9.262, 3.897, 6.45], [3.867, 6.323, 8.279], [5.111, 9.574, 10.17], [5.434, 0.229, 7.706], [4.122, 8.143, 5.891], [0.329, 7.524, 9.732], [6.134, 4.733, 8.58], [9.126, 5.378, 7.092], [7.634, 10.082, 6.049], [3.843, 5.244, 7.085], [5.191, 10.722, 16.264], [5.156, 8.211, 21.995], [5.155, 0.434, 21.801], [-0.193, 2.698, 18.462], [8.655, 8.21, 21.993], [6.907, 5.724, 23.756], [1.734, 5.418, 19.715], [5.46, 6.348, 17.922], [8.658, 0.434, 21.802], [-0.095, 3.283, 23.806], [8.656, 4.431, 23.383], [6.951, 2.719, 18.457], [8.718, 10.732, 19.792], [3.405, 5.725, 23.756], [8.654, 2.96, 21.993], [5.226, 5.286, 19.667], [3.405, 8.533, 23.808], [6.905, 3.283, 23.812], [6.915, 2.486, 13.722], [10.147, 1.688, 20.193], [0.32, 6.987, 19.951], [8.657, 9.68, 23.385], [-0.094, 8.532, 23.808], [-0.094, 0.475, 23.759], [6.873, 4.26, 19.818], [3.295, 2.816, 18.45], [8.677, 1.384, 18.127], [6.922, 1.593, 20.188], [8.627, 3.165, 14.468], [8.587, 3.937, 17.899], [3.697, 1.536, 16.871], [-0.096, 5.725, 23.756], [1.656, 4.43, 23.383], [1.979, 0.413, 16.506], [0.089, 10.592, 15.915], [1.947, 1.731, 14.867], [6.905, 0.473, 23.759], [5.115, 9.297, 17.728], [5.876, 1.114, 17.942], [8.657, 5.684, 21.799], [8.075, 5.299, 15.927], [1.656, 0.433, 21.802], [5.156, 5.685, 21.8], [5.156, 2.96, 21.996], [8.272, 7.541, 17.969], [5.156, 4.431, 23.383], [6.905, 7.096, 22.283], [3.486, 9.639, 19.949], [-0.308, 3.231, 16.288], [1.503, 1.699, 18.05], [1.656, 2.959, 21.994], [6.965, 9.559, 19.722], [3.406, 3.284, 23.809], [3.405, 1.844, 22.284], [6.471, 8.011, 18.494], [6.906, 8.532, 23.81], [1.655, 5.684, 21.8], [1.656, 9.68, 23.384], [7.8, 8.744, 12.891], [3.016, 7.044, 19.985], [-0.095, 7.095, 22.282], [5.156, 9.681, 23.385], [-0.096, 1.844, 22.283], [1.655, 8.211, 21.992], [3.406, 0.474, 23.76], [2.006, 4.391, 17.86], [1.767, 9.098, 17.672], [1.796, 8.777, 19.69], [5.087, 3.763, 18.008], [6.905, 1.845, 22.285], [3.405, 7.096, 22.282], [5.154, 10.673, 19.675], [0.052, 4.29, 19.673], [3.434, 4.351, 19.993], [3.613, 5.74, 15.326], [10.232, 10.143, 12.93], [3.454, 7.685, 14.159], [10.058, 8.768, 17.144], [3.417, 0.953, 13.396], [9.311, 6.009, 13.858], [-0.269, 9.519, 19.348], [5.601, 5.022, 16.017], [-0.033, 6.49, 16.254], [6.653, 6.874, 20.157], [3.824, 1.746, 19.998], [1.588, 4.756, 15.614], [6.467, 5.95, 12.289], [-0.17, 1.62, 14.105], [3.453, 9.844, 15.317], [0.667, 4.152, 13.527], [5.351, 1.485, 14.461], [8.738, 5.731, 19.449]]}, "notes_on_the_results": {"known_limit": "Where our DFT code holds a lanthanide's 4f shell in the core, it uses pslibrary's PAW files with an added f projector. That projector was set by agreement with VASP, so a repeat in VASP isn't wholly independent. "}, "run_times": ["melt and quench of 2 cells with the learned potential PET-MAD, 64 runs (164 atoms): 2,072 to 5,028 s each on 4 vCPUs (AMD EPYC, Intel Xeon).", "r²SCAN relaxation in our DFT code, 128 runs (164 atoms): 156 to 1,005 s each on 16 vCPUs (AMD EPYC, Intel Xeon).", "HSE06 single point in our DFT code, 4 runs (164 atoms): 430 to 716 s each on 16 vCPUs (AMD EPYC, Intel Xeon)."]}